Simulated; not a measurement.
{"formula": "BaPdSn3", "space_group": "I4mm", "property": "surface energy and work function", "of": {"face": "(0 0 1)", "terminations": ["half a plane of Ba, with Sn at 0.99 Å beneath it as cut", "half a plane of Ba, with Pd at 1.68 Å beneath it as cut"]}, "method": {"name": "r²SCAN on a slab", "program": "dft", "known_error": "In our r²SCAN tests, work functions were 0.2 eV too low on average and up to 0.7 (37 faces of 16 crystals), and five elements' mean surface energies within 21% of measurement; compounds' are untested."}, "notes": ["The surface stress is rough: in our test on one face of a metal, it went from 0.8 to 1.9 N/m with the mesh and the thickness.", "The cut leaves half of one plane on each side, and a face that ends in a whole plane can have very different values.", "The cut breaks 24.7 Ba–Sn (3.63 to 3.74 Å), 10.3 Ba–Pd (3.87 to 3.93 Å) and 4.1 Pd–Sn (2.67 Å) bonds per nm², for the two new faces together.", "The slab's two sides differ, so its energy and stress are their means, and any pair of numbers is in the order of the terminations.", "The slab is bare and stoichiometric. A learned potential (PET-OMat) chose its cut and starting positions, from which r²SCAN relaxed it, with its middle held. A reconstruction may have been missed, and no other thickness was tried.", "The values leave out spin–orbit coupling."], "structure": {"cell": {"a": 4.934, "c": 11.221}, "sites": [["Ba", "2a", 0, 0, 0], ["Pd", "2a", 0, 0, 0.3501], ["Sn", "2a", 0, 0, 0.5879], ["Sn", "4b", 0, 0.5, 0.2503]], "relaxed_in": "r²SCAN", "starting_structure": "a calculated one from the Materials Project", "slab": {"atoms": 30, "thickness_A": 16.8, "surface_cell": {"a": 6.98, "b": 6.98, "gamma": 90.0}}}, "values": {"mean_surface_energy_J_per_m2": 0.79, "work_function_eV": [2.7, 1.72], "mean_tensile_surface_stress_averaged_over_directions_N_per_m": 0.0, "outer_atoms_move_out_from_slab_middle_A": [{"Ba": -0.21}, {"Ba": -0.45}]}, "ground_state": {"method": "r²SCAN", "program": "dft", "energy_above_hull_meV_per_atom": 0, "magnetic_order": "none"}, "notes_on_the_results": {"notes": ["Another cut of this face gives 0.75 J/m², as the mean of its two sides."]}, "run_times": {"this_property": ["The learned potential PET-OMat, first guess at the structure, which DFT may not use (5 atoms): 9 s on 4 vCPUs (AMD EPYC).", "The learned potential PET-OMat, screening and relaxations of candidate slabs, 3 runs (at most 112 atoms): from 28 s (1 face) to 2.3 min (12 faces) on 16 vCPUs (AMD EPYC), summing to 3.2 min.", "r²SCAN relaxation in a fixed cell, 5 runs (cell with vacuum): from 40 s (15 atoms, 64 k-points, 4 steps) to 12 min (30 atoms, 24 k-points, 4 steps) on 16 vCPUs (AMD EPYC), summing to 23 min.", "r²SCAN single point, 6 runs: from 58 s (10 atoms, 768 k-points) to 3.9 min (30 atoms, 64 k-points, cell with vacuum) on 16 vCPUs (AMD EPYC), summing to 11 min.", "r²SCAN single point, 4 runs: from 1.9 min (15 atoms, 121 k-points, cell with vacuum) to 4.1 min (5 atoms, 1,584 k-points) on 4 vCPUs (AMD EPYC), summing to 11 min.", "Together these used 11 vCPU-hours.", "These runs were for 5 cuts of its faces together."]}}